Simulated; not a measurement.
{"formula": "PbV2O6", "space_group": "C2/m", "property": "band gap under pressure", "method": {"name": "r²SCAN+rVV10, from cells of slightly less and more volume with the shape and atoms relaxed, at 0 K", "program": "dft", "known_error": "In our tests of r²SCAN on nine mostly stiff crystals without moments, the gap's dE/d ln V was on average 1.0 eV from the measured one and its dE/dP 7 meV per GPa, though a soft crystal's error per GPa can be many times that."}, "notes": ["Its molecules, chains or layers are only weakly bound to one another, so the modulus, and any slope per GPa, is rough.", "The slopes leave out spin–orbit coupling, which can change them.", "The remaining notes are on the crystal's structure and ground state.", "In our tests on thirteen oxides of pentavalent V, the gap in r²SCAN was from 13% narrower than the measured one to 30% wider, and more often wider."], "caution": "Some of these results are doubtful; see the notes after them.", "structure": {"cell": {"a": 15.473, "b": 3.656, "c": 9.349, "beta": 111.14}, "sites": [["Pb", "4i", 0.1243, 0, 0.2201], ["V", "4i", 0.1645, 0, 0.6324], ["V", "4i", 0.395, 0, 0.1535], ["O", "4i", 0.0934, 0, 0.4549], ["O", "4i", 0.11, 0, 0.7928], ["O", "4i", 0.2735, 0, 0.6345], ["O", "4i", 0.3332, 0, 0.3057], ["O", "4i", 0.3325, 0, 0.9711], ["O", "4i", 0.4934, 0, 0.83]], "relaxed_in": "r²SCAN+rVV10", "starting_structure": "a calculated one from the Materials Project"}, "values": {"gap_slope_with_pressure_meV_per_GPa": -17.8, "gap_slope_with_log_volume_eV": 0.64, "least_direct_gap_slope_with_log_volume_eV": 0.55, "hydrostatic_bulk_modulus_GPa": 36.0}, "measured": ["Measured on V2PbO6 (Pnma): bulk modulus 86.1 GPa (synchrotron powder X-ray diffraction under pressure in neon)."], "ground_state": {"method": "r²SCAN+rVV10", "program": "dft", "energy_above_hull_meV_per_atom": 12, "band_gap_eV": 2.38, "band_gap_with_spin_orbit_eV": 2.34, "magnetic_order": "none"}, "notes_on_the_results": {"notes": ["With 2% less and more volume (steps of 0.02 in ln V), and the shape and atoms relaxed, the pressure changes by +0.80 and −0.64 GPa, which is a bulk modulus of 36.0 GPa. Each 1% of volume changes a by 0.43%, b by 0.05% and c by 0.29%, and the angles too.", "The r²SCAN+rVV10 gap changes by −12 meV when squeezed and by +14 meV when stretched, so dE/d ln V is 0.64 eV and dE/dP is −17.8 meV per GPa.", "The least direct gap changes by −11 meV when squeezed and by +12 meV when stretched, so its dE/d ln V is 0.55 eV and its dE/dP is −15.4 meV per GPa.", "A slope of under 1 eV in the volume is within the method's error, so even its sign is unsure.", "The remaining notes are on the crystal's structure and ground state.", "The crystal lies 12 meV per atom above another structure of this formula, one built by analogy with a form of PbNb₂O₆, in space group R-3."]}, "run_times": {"this_property": ["r²SCAN+rVV10 relaxation in a fixed cell, 7 runs (18 atoms, 180 k-points): from 11 s (1 step) to 30 s (6 steps) on 16 vCPUs (AMD EPYC), summing to 2.8 min.", "r²SCAN+rVV10 single point with band energies, 3 runs (18 atoms, 60 k-points): from 8 s (bands at 59 k-points) to 9 s (bands at 62 k-points) on 16 vCPUs (AMD EPYC), summing to 26 s.", "Together these used 51 vCPU-minutes."]}}